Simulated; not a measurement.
{"formula": "K3Ge(OH)S3·H2O", "space_group": "P-1", "property": "band gap under pressure", "method": {"name": "r²SCAN, from cells of slightly less and more volume with the shape and atoms relaxed, at 0 K", "program": "dft", "known_error": "In our tests of r²SCAN on nine mostly stiff crystals without moments, the gap's dE/d ln V was on average 1.0 eV from the measured one and its dE/dP 7 meV per GPa, though a soft crystal's error per GPa can be many times that."}, "notes": ["The remaining notes are on the crystal's structure and ground state.", "The gap in r²SCAN is typically 20 to 30% too narrow, by our tests."], "structure": {"cell": {"a": 6.683, "b": 7.471, "c": 10.013, "alpha": 87.54, "beta": 82.14, "gamma": 69.63}, "sites": [["K", "2i", 0.1111, 0.3785, 0.2272], ["K", "2i", 0.2524, 0.7367, 0.4432], ["K", "2i", 0.2597, 0.8573, 0.0594], ["Ge", "2i", 0.3062, 0.1111, 0.7253], ["O", "2i", 0.3997, 0.0032, 0.2915], ["O", "2i", 0.4577, 0.5071, 0.2101], ["H", "2i", 0.3556, 0.0796, 0.3751], ["H", "2i", 0.4365, 0.4328, 0.8279], ["H", "2i", 0.4462, 0.6199, 0.7652], ["S", "2i", 0.1645, 0.8863, 0.7432], ["S", "2i", 0.2293, 0.2967, 0.5506], ["S", "2i", 0.2292, 0.271, 0.9148]], "relaxed_in": "r²SCAN", "starting_structure": "a calculated one from the Materials Project"}, "values": {"gap_slope_with_pressure_meV_per_GPa": 185, "gap_slope_with_log_volume_eV": -3.52, "least_direct_gap_slope_with_log_volume_eV": -3.83, "hydrostatic_bulk_modulus_GPa": 19.0}, "ground_state": {"method": "r²SCAN", "program": "dft", "energy_above_hull_meV_per_atom": 0, "band_gap_eV": 3.63, "magnetic_order": "none"}, "notes_on_the_results": {"notes": ["With 2% less and more volume (steps of 0.02 in ln V), and the shape and atoms relaxed, the pressure changes by +0.40 and −0.36 GPa, which is a bulk modulus of 19.0 GPa. Each 1% of volume changes a by 0.25%, b by 0.36% and c by 0.31%, and the angles too.", "The r²SCAN gap changes by +72 meV when squeezed and by −69 meV when stretched, so dE/d ln V is −3.52 eV and dE/dP is 185.1 meV per GPa.", "The least direct gap changes by +79 meV when squeezed and by −75 meV when stretched, so its dE/d ln V is −3.83 eV and its dE/dP is 201.0 meV per GPa."]}, "run_times": {"this_property": ["r²SCAN relaxation in a fixed cell, 11 runs (24 atoms, 90 k-points): from 26 s (4 steps) to 50 s (7 steps) on 16 vCPUs (AMD EPYC), summing to 7.0 min.", "r²SCAN single point with band energies, 3 runs (24 atoms, 24 k-points, bands at 45 k-points): 11 to 15 s each on 16 vCPUs (AMD EPYC), summing to 40 s.", "Together these used 2.1 vCPU-hours."]}}